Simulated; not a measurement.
{"material": "amorphous SiO₂/largely crystalline HfO₂ with an oxide layer of 50% Li and 50% Ta", "family": "dipole layers between amorphous silica and largely crystalline hafnia", "design": {"dopant": "Li", "codopant": "Ta", "share": 50}, "added_cations_1e14_per_cm2": {"Li": 3.63, "Ta": 3.63}, "method": "Learned potentials made this structure. NEP89 quenched the two films, and PET-MAD relaxed them, and then, with every mass set to 25 u, melted the middle of the stack at 5000 K, held it at 3200 K for 4.5 ps, cooled it to 1400 K in 9 ps and then to 100 K, and relaxed it. r²SCAN at 500 eV (PAW, Γ point, dipole correction) then relaxed it for up to 12 steps, towards 0.12 eV/Å. Atoms tagged 0 stayed where the potentials put them, and those tagged 2 moved as one body. The undoped stacks' and crystalline oxides' values were calculated beforehand in the DFT code, with the same PAW files. A threshold shift is the vacuum step of a blank, which is the same stack with a layer of HfO₂, less this stack's.", "check_against_measurements": "This method missed its check: for six elements, differences between mean shifts were 0.32 V off, where 0.25 was allowed and predicting no change gives 0.44. That supports a large change's direction, and not its size. The other quantities are unchecked. No measured shift was compared for Li.", "limits": "There is no silicon channel, gate metal or fixed charge, and the layer was put at the interface by hand. The potentials have no explicit long-range electrostatics. PET-MAD's energies favour large dipoles more than r²SCAN's do, so it probably exaggerates differences between layers. The slab's free faces can set its gap. The melt's height is fixed by an assumed volume for each oxide, which the added thickness mostly repeats.", "note": "This is one small glass. Its step scatters from glass to glass by 0.6 to 1.2 V, depending on the layer, so only the mean of many is a prediction. A state's shares are as the DFT code divides it among the atoms, and another division would give other shares.", "zero_of_the_shifts": "The blank only adds HfO₂ to HfO₂, which should shift nothing, yet its vacuum step lies 0.26 ± 0.05 V from that of the stack with no layer, for an unknown cause. So the zero of these shifts is unsure by about that much, and those from the blank were mostly more negative than the measured ones.", "threshold_shift_of_all_cells_V": {"mean": -0.584, "standard_error": 0.069, "cells": 128, "mean_from_the_stack_with_no_layer": -0.319}, "r2SCAN": {"vacuum_step_hafnia_less_silica_eV": -1.162, "slab_gap_eV": 3.979, "highest_filled_state_shares": {"O": 0.95, "Si": 0.0, "Hf": 0.05, "Li": 0.0, "Ta": 0.0}, "lowest_empty_state_shares": {"O": 0.33, "Si": 0.01, "Hf": 0.15, "Li": 0.01, "Ta": 0.5}, "threshold_shift_V": -0.363, "largest_force_left_eV_per_angstrom": 0.069, "dopants": {"Li": {"effective_coordination_number": 3.62, "oxygen_bond_angstrom": 2.03, "share_of_its_oxygens_on_Si": 0.56, "share_of_its_oxygens_on_Hf": 0.5}, "Ta": {"effective_coordination_number": 4.92, "oxygen_bond_angstrom": 1.925, "share_of_its_oxygens_on_Si": 0.2, "share_of_its_oxygens_on_Hf": 0.7}}, "Si_O_Si_bridges": 44, "oxygens_on_one_Si": 9, "O_O_bonds": 0}, "structure_from_the_learned_potentials": {"cell_angstrom": [10.5, 10.5, 29.0], "elements": "O Si Si O O O Si O O O O Si O Si Si O Si Si O O O Si Si O O O O O O O O O Si O O O Si Si O O O Si O O O O Si O Si O Si O O O O Si O O Si Si O O Si Si O O Si O Si O O O Hf O O Hf O O Hf O O O Hf Hf Hf O O Hf O O Hf O O Hf O O O Hf O O O O O O Hf Hf O O O O O O O O O O O Hf Hf O O O O O O Hf Hf O O Hf O O Hf Hf Hf O O O O Hf O Hf Hf Hf O Li O Li O Ta O O Ta O Ta O Ta Li O O O Li O O", "tags": "11011110011110101111101110110111100101000000001100000110011111001001000012212211222112212211122211111112211121121222122111212212221122222111122111111111111111111111", "positions_angstrom": [[1.665, 2.566, 9.689], [1.686, 7.968, 9.596], [0.545, 3.571, 9.06], [1.05, 2.91, 12.191], [10.498, 4.429, 10.314], [8.712, 1.445, 10.456], [5.009, 2.543, 12.53], [4.433, 6.752, 5.473], [5.133, 9.379, 5.969], [9.429, 7.891, 12.692], [4.866, 5.492, 9.714], [10.274, 3.959, 11.856], [5.06, 9.975, 10.828], [8.955, 9.348, 7.109], [0.851, 4.062, 16.615], [5.259, 4.156, 5.529], [0.859, 5.603, 14.173], [4.979, 9.928, 12.454], [10.37, 5.134, 12.964], [6.279, 1.724, 10.129], [6.55, 2.894, 12.202], [8.358, 6.497, 8.363], [2.298, 9.803, 11.828], [4.805, 3.589, 13.72], [3.773, 2.927, 11.486], [4.256, 7.725, 7.91], [8.65, 6.911, 9.994], [8.82, 3.308, 11.968], [6.817, 6.023, 8.287], [0.433, 4.446, 18.155], [9.956, 0.335, 17.243], [5.946, 8.86, 13.217], [5.924, 0.236, 9.669], [9.848, 2.943, 8.085], [9.446, 10.3, 8.323], [0.889, 9.673, 12.547], [4.066, 5.213, 5.907], [2.273, 2.383, 11.18], [5.896, 3.523, 7.939], [5.955, 1.586, 6.014], [10.474, 4.151, 5.796], [6.244, 3.152, 6.393], [1.408, 8.662, 8.146], [2.59, 8.597, 5.906], [10.284, 9.016, 6.184], [8.441, 7.936, 7.683], [7.522, 2.683, 10.87], [9.424, 9.496, 10.804], [6.064, 0.06, 6.627], [7.864, 3.404, 6.207], [1.165, 8.214, 6.613], [2.559, 4.74, 5.459], [1.379, 4.453, 7.962], [7.256, 9.835, 9.596], [2.433, 0.845, 11.485], [1.242, 4.994, 6.411], [0.971, 6.608, 6.442], [2.516, 6.593, 9.477], [8.712, 10.477, 9.742], [9.52, 7.858, 11.047], [3.49, 9.355, 12.846], [7.264, 4.071, 9.993], [9.262, 3.897, 6.871], [3.867, 6.323, 8.7], [2.501, 9.054, 10.433], [5.434, 0.229, 8.127], [4.122, 8.143, 6.312], [0.501, 7.478, 10.547], [6.134, 4.733, 9.0], [9.126, 5.378, 7.513], [7.634, 10.082, 6.47], [3.843, 5.244, 7.506], [3.872, 2.645, 17.896], [5.399, 7.764, 21.724], [5.397, 10.487, 21.531], [8.767, 1.138, 18.924], [8.898, 7.764, 21.723], [7.15, 5.278, 23.485], [3.884, 4.481, 15.113], [3.386, 4.093, 19.266], [8.901, 10.487, 21.531], [0.148, 2.837, 23.535], [8.898, 3.985, 23.112], [7.089, 3.398, 17.073], [9.215, 1.503, 15.662], [3.647, 5.278, 23.486], [8.896, 2.513, 21.723], [5.294, 0.056, 19.316], [3.647, 8.086, 23.538], [7.148, 2.836, 23.541], [2.958, 0.22, 16.117], [0.132, 1.212, 19.852], [1.535, 9.638, 15.168], [8.9, 9.234, 23.114], [0.149, 8.086, 23.537], [0.149, 0.029, 23.488], [9.523, 0.159, 14.177], [1.914, 5.518, 19.298], [1.166, 7.192, 14.131], [5.111, 3.586, 16.463], [6.985, 5.981, 13.737], [3.819, 8.782, 16.482], [0.896, 9.074, 18.672], [0.147, 5.279, 23.486], [1.899, 3.984, 23.112], [7.149, 7.38, 17.954], [7.147, 6.202, 19.817], [3.671, 1.324, 19.853], [7.148, 0.027, 23.488], [3.441, 9.32, 19.268], [0.162, 6.208, 19.965], [8.9, 5.238, 21.528], [5.75, 3.314, 18.791], [1.899, 10.487, 21.531], [5.399, 5.238, 21.529], [5.399, 2.513, 21.725], [9.209, 7.078, 18.101], [5.399, 3.985, 23.112], [7.148, 6.649, 22.012], [2.339, 6.781, 17.79], [7.008, 1.011, 19.862], [8.606, 3.213, 18.811], [1.899, 2.512, 21.723], [0.325, 2.695, 15.887], [3.648, 2.837, 23.538], [3.648, 1.398, 22.014], [5.266, 5.105, 19.473], [7.149, 8.086, 23.54], [1.897, 5.238, 21.529], [1.899, 9.234, 23.113], [8.028, 3.091, 15.273], [3.698, 6.555, 19.913], [0.147, 6.648, 22.011], [5.399, 9.234, 23.114], [0.147, 1.398, 22.012], [1.898, 7.764, 21.721], [3.648, 0.028, 23.489], [2.506, 3.981, 16.708], [6.853, 7.778, 16.009], [1.839, 0.195, 19.419], [7.763, 1.447, 17.147], [7.147, 1.398, 22.014], [3.648, 6.649, 22.011], [9.032, 5.196, 19.179], [0.295, 5.275, 15.673], [1.7, 2.625, 14.232], [4.777, 0.828, 17.507], [7.569, 4.057, 13.523], [5.051, 0.963, 12.966], [9.87, 8.863, 17.623], [5.212, 6.372, 17.849], [7.649, 5.259, 17.534], [0.015, 8.878, 14.117], [8.266, 9.37, 18.454], [3.882, 7.846, 18.111], [2.17, 4.659, 14.062], [6.045, 7.305, 14.406], [9.83, 0.42, 12.206], [4.392, 6.447, 14.835], [3.156, 1.808, 15.126], [2.209, 1.211, 17.696], [2.745, 7.878, 15.055], [9.683, 8.424, 15.776], [5.742, 8.671, 18.704]]}, "structure_after_r2SCAN": {"cell_angstrom": [10.5, 10.5, 29.0], "elements": "O Si Si O O O Si O O O O Si O Si Si O Si Si O O O Si Si O O O O O O O O O Si O O O Si Si O O O Si O O O O Si O Si O Si O O O O Si O O Si Si O O Si Si O O Si O Si O O O Hf O O Hf O O Hf O O O Hf Hf Hf O O Hf O O Hf O O Hf O O O Hf O O O O O O Hf Hf O O O O O O O O O O O Hf Hf O O O O O O Hf Hf O O Hf O O Hf Hf Hf O O O O Hf O Hf Hf Hf O Li O Li O Ta O O Ta O Ta O Ta Li O O O Li O O", "tags": "11011110011110101111101110110111100101000000001100000110011111001001000012212211222112212211122211111112211121121222122111212212221122222111122111111111111111111111", "positions_angstrom": [[1.625, 2.546, 9.696], [1.642, 7.956, 9.597], [0.545, 3.571, 9.06], [0.908, 2.902, 12.164], [10.413, 4.414, 10.276], [8.633, 1.406, 10.446], [4.891, 2.5, 12.543], [4.433, 6.752, 5.473], [5.133, 9.379, 5.969], [9.236, 7.834, 12.621], [4.866, 5.498, 9.713], [10.135, 3.934, 11.799], [4.951, 9.945, 10.802], [8.955, 9.348, 7.109], [0.394, 3.954, 16.483], [5.259, 4.156, 5.529], [0.58, 5.577, 14.097], [4.838, 9.889, 12.426], [10.149, 5.159, 12.837], [6.203, 1.681, 10.158], [6.423, 2.881, 12.208], [8.358, 6.497, 8.363], [2.12, 9.786, 11.87], [4.62, 3.52, 13.741], [3.673, 2.878, 11.48], [4.256, 7.725, 7.91], [8.594, 6.868, 9.979], [8.714, 3.228, 11.96], [6.817, 6.023, 8.287], [-0.101, 4.314, 18.002], [9.444, 0.175, 17.164], [5.796, 8.795, 13.145], [5.868, 0.197, 9.678], [9.848, 2.943, 8.085], [9.446, 10.3, 8.323], [0.704, 9.62, 12.552], [4.066, 5.213, 5.907], [2.165, 2.36, 11.208], [5.896, 3.523, 7.939], [5.955, 1.586, 6.014], [10.474, 4.151, 5.796], [6.244, 3.152, 6.393], [1.408, 8.662, 8.146], [2.59, 8.597, 5.906], [10.284, 9.016, 6.184], [8.441, 7.936, 7.683], [7.426, 2.645, 10.886], [9.387, 9.458, 10.756], [6.064, 0.06, 6.627], [7.864, 3.404, 6.207], [1.165, 8.214, 6.613], [2.559, 4.74, 5.459], [1.379, 4.453, 7.962], [7.205, 9.798, 9.605], [2.268, 0.832, 11.566], [1.242, 4.994, 6.411], [0.971, 6.608, 6.442], [2.522, 6.607, 9.489], [8.663, 10.449, 9.723], [9.454, 7.823, 11.005], [3.339, 9.34, 12.868], [7.218, 4.041, 10.01], [9.262, 3.897, 6.871], [3.867, 6.323, 8.7], [2.383, 9.064, 10.472], [5.434, 0.229, 8.127], [4.122, 8.143, 6.312], [0.435, 7.427, 10.503], [6.134, 4.733, 9.0], [9.126, 5.378, 7.513], [7.634, 10.082, 6.47], [3.843, 5.244, 7.506], [3.322, 2.546, 17.821], [4.771, 7.622, 21.596], [4.769, 10.346, 21.402], [8.173, 0.95, 18.83], [8.27, 7.622, 21.594], [6.522, 5.136, 23.357], [3.553, 4.409, 15.034], [2.79, 3.988, 19.155], [8.273, 10.345, 21.403], [-0.48, 2.695, 23.407], [8.27, 3.843, 22.984], [6.587, 3.225, 17.008], [8.769, 1.366, 15.594], [3.019, 5.136, 23.357], [8.268, 2.371, 21.594], [4.692, -0.096, 19.224], [3.019, 7.944, 23.409], [6.52, 2.694, 23.412], [2.617, 0.146, 16.03], [-0.465, 1.095, 19.733], [1.169, 9.592, 15.122], [8.272, 9.092, 22.986], [-0.479, 7.944, 23.409], [-0.479, -0.113, 23.36], [9.172, 0.068, 14.086], [1.319, 5.416, 19.174], [0.916, 7.151, 14.092], [4.623, 3.437, 16.428], [6.819, 5.902, 13.682], [3.388, 8.631, 16.329], [0.265, 8.91, 18.683], [-0.481, 5.137, 23.357], [1.271, 3.842, 22.984], [6.575, 7.271, 17.879], [6.547, 6.073, 19.709], [3.064, 1.19, 19.734], [6.52, -0.115, 23.36], [2.829, 9.212, 19.067], [-0.449, 6.056, 19.838], [8.272, 5.096, 21.4], [5.178, 3.198, 18.745], [1.271, 10.345, 21.402], [4.771, 5.096, 21.401], [4.771, 2.371, 21.597], [8.632, 6.932, 17.992], [4.771, 3.843, 22.984], [6.52, 6.507, 21.884], [1.738, 6.682, 17.657], [6.4, 0.872, 19.739], [8.042, 3.053, 18.697], [1.271, 2.37, 21.594], [-0.134, 2.58, 15.77], [3.02, 2.695, 23.41], [3.02, 1.256, 21.885], [4.675, 4.994, 19.352], [6.521, 7.944, 23.411], [1.269, 5.096, 21.401], [1.271, 9.092, 22.985], [7.6, 2.976, 15.248], [3.1, 6.444, 19.78], [-0.481, 6.506, 21.883], [4.771, 9.092, 22.986], [-0.481, 1.256, 21.884], [1.27, 7.622, 21.593], [3.02, -0.114, 23.36], [2.044, 3.874, 16.586], [6.447, 7.692, 15.937], [1.23, 0.081, 19.266], [7.244, 1.265, 17.035], [6.519, 1.256, 21.886], [3.02, 6.507, 21.883], [8.432, 5.042, 19.067], [-0.099, 5.175, 15.522], [1.329, 2.539, 14.19], [4.264, 0.711, 17.413], [7.374, 4.024, 13.553], [4.948, 0.913, 12.96], [9.322, 8.694, 17.538], [4.636, 6.248, 17.704], [7.064, 5.116, 17.455], [-0.282, 8.827, 14.087], [7.686, 9.225, 18.33], [3.301, 7.712, 17.956], [1.877, 4.613, 13.988], [5.798, 7.195, 14.277], [9.647, 0.415, 12.179], [4.137, 6.342, 14.656], [2.788, 1.724, 15.021], [1.687, 1.084, 17.548], [2.562, 7.876, 14.723], [9.328, 8.274, 15.676], [5.152, 8.533, 18.632]]}, "run_times": ["melt and quench of 2 cells with the learned potential PET-MAD, 64 runs (164 atoms): 1,994 to 6,087 s each on 4 vCPUs (AMD EPYC, Intel Xeon).", "r²SCAN relaxation, 128 runs (164 atoms): 133 to 857 s each on 16 vCPUs (AMD EPYC, Intel Xeon).", "HSE06 single point, 4 runs (164 atoms): 592 to 781 s each on 16 vCPUs (AMD EPYC, Intel Xeon)."]}